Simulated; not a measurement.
{"series": "H beside an impurity on one Zn site of amorphous InGaZn₄O₇ (at Zn28) in a stack of amorphous HfO₂ on amorphous InGaZn₄O₇, by the impurity", "what_changes": "the impurity", "about": "These values are gathered from the members' own records, and the series may have further members that aren't given here. A pair of members is compared in the methods that have both. The methods disagree on it if two put it in opposite orders, each by more than any stated margin, and it's otherwise too close to tell if one is within that margin. Signs are counted likewise. A percentage is null where the mean size is within the margin. Agreement between methods doesn't show that they're right.", "quantities": [{"quantity": "the binding energy against the free atoms or radicals, in eV, with the Fermi level at mid-gap in amorphous InGaZn₄O₇", "methods_and_checks": ["Plane-wave PAW DFT, with waves that fade out about a cutoff of 510 eV and end at 561, the one k-point (¼, ¼, ¼) and 0.01 eV of Gaussian smearing. The meta-GGA r²SCAN and the screened hybrid HSE06 each relaxed all the atoms, at a fixed lattice. The learned potential PET-MAD proposed the forms. Each defect is in its lowest held charge, and a group such as OH is whole unless a note says otherwise. A layer's band edges are calculated apart, in the same functional on a k-mesh, and lined up by the potential at its inner atoms. They are the bulk material's, and lack a thin layer's confinement, though a monolayer's are those of the lone sheet. A crystal's have r²SCAN's shift from spin–orbit coupling, which nothing else has, and a glass's lie in the tails of its bands. Against 10 measured activation energies of H₂'s reaction with dangling bonds and of the H's loss, with zero-point terms, HSE06 was 0.35 eV off on average (16% of their size). That missed our marks, but beat predicting no change between like cases. The others' mean misses were: HISS 0.36 eV (17%), r²SCAN 0.39 eV (18%). At the Si and Ge of a channel, its barriers counted from H₂ in the gas were on average 0.33 eV too low (21%), and its energies to free an H atom 0.48 eV too high (18%). Some of the measured barriers count from H₂ dissolved in the oxide, which could move that first error by 0.1 eV (6%) either way. Those are all in Si, SiGe, SiC or SiO₂, and no other material's, passivant's or step's energy was checked. r²SCAN's anharmonic X–H stretches were on average 2.6% from 12 measured ones, some of them on free surfaces. That failed our check, as it did no better between like cases than predicting no change. Against 10 measured levels of dangling bonds at Si and SiC under SiO₂, HSE06 was 0.58 eV off on average (28% of the gap). That failed our check, as it did no better between like cases than predicting no change. On Si its +1/0 levels were on average 0.31 eV too low (28%), and its 0/−1 levels 0.13 eV too high (12%). On SiC those of a C adatom over a second-layer C, which may not be the measured centre, were 2.01 eV too high (62%). Against 46 measured levels of main-group defects in bulk crystals, placed in the middle of such stacks' channels, HSE06 gave a value for 43, and was 0.13 eV off on average (7% of the gap). That missed our marks, but beat predicting no change between like cases. Against 24 measured levels of transition metals placed likewise, HSE06 was 0.18 eV off on average (13% of the gap). That passed our check. Against 9 measured levels in insulators, which are less surely assigned, HSE06 gave a value for 7, and was 0.54 eV off on average (8% of the insulator's calculated gap), mostly too low. That missed our marks, but beat predicting no change between like cases. Against 36 measured valence offsets at insulators, HSE06 was 0.73 eV off on average (36% of their size), mostly too low. That missed our marks, but beat predicting no change between like cases. HSE06's isotropic hyperfine couplings were a median of 22% from 9 measured ones. That missed our marks, but beat predicting no change between like cases."], "members": [{"member": "Al", "note": "At mid-gap HSE06 has the charge +1 when bare, and +2 with the passivant.", "HSE06": 3.78, "HISS": 3.9, "r²SCAN": 3.48}, {"member": "Ge", "note": "At mid-gap HSE06 has the charge +2 when bare, and +3 with the passivant. This site's other passivants may count from the higher form, so their energies needn't compare with these.", "HSE06": 4.12, "HISS": 4.37, "r²SCAN": 3.76}, {"member": "Hf", "note": "At mid-gap HSE06 has the charge +2 when bare, and +3 with the passivant. ", "HSE06": 4.19, "HISS": 4.36, "r²SCAN": 3.87}, {"member": "Mg", "note": "At mid-gap HSE06 has the charge 0 when bare, and +1 with the passivant.", "HSE06": 4.31, "HISS": 4.55, "r²SCAN": 3.94}, {"member": "Si", "note": "At mid-gap HSE06 has the charge +2 when bare, and +3 with the passivant.", "HSE06": 3.65, "HISS": 3.71, "r²SCAN": 3.38}, {"member": "Ti", "note": "At mid-gap HSE06 has the charge +2 when bare, and +3 with the passivant. With the passivant: In HSE06 the far atoms' potential fits the model of charge +3 poorly, so its correction is less sure.", "HSE06": 4.16, "HISS": 4.33, "r²SCAN": 3.83}, {"member": "W", "note": "At mid-gap HSE06 has the charge +4 when bare, and +5 with the passivant. Bare: In HSE06's charge +4 the stack has rebonded well beyond the defect, and an atom over 5 Å away has moved by over 1 Å. Its energy and levels include that rearrangement. With the passivant: In HSE06 these atoms have left their sites in the clean stack, by up to 2.2 Å: in charge +5, Zn24 and O137; in charge +4, +3 and +2, W264, Zn24 and O137. The energies and levels of such a charge include that rearrangement. With the passivant: In charge +4 the atoms ended in different forms in HSE06 and r²SCAN, so part of their difference is one of structure. With the passivant: In HSE06's charge +5, +4, +3 and +2 the stack has rebonded well beyond the defect, and an atom over 5 Å away has moved by over 1 Å. Its energy and levels include that rearrangement."}]}, {"quantity": "the energy that passivation takes up, in eV, with atoms exchanged with their elements and the Fermi level at mid-gap in amorphous InGaZn₄O₇"}]}